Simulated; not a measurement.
{"formula": "SrCaGa4O8", "space_group": "Imm2", "property": "lattice thermal conductivity", "of": {"temperature_K": 600}, "method": {"name": "the phonons' Boltzmann equation with three-phonon, four-phonon and isotope scattering, and wave-like tunnelling between branches, on forces from r²SCAN", "program": "The DFT code, phono3py 4.13 and FourPhonon 1.3, with our own scripts for the force constants", "known_error": "In our tests near 300 K, some in PBEsol, crystals that were too anharmonic for this method or had imaginary modes came out at 0.3 to 4 times the measured value."}, "notes": ["Sr and Ca are ordered here on sites with like surroundings, over which a real sample may mix them at random. The conductivity is the ordered model's. Scattering by disorder is left out, so the disordered alloy's may be several times lower, above all where it mixes unlike masses.", "An element's sites are numbered in the order in which the structure lists them.", "Wavevectors q are in the reciprocal axes of the conventional cell. After ≡ comes the shortest equivalent one.", "The remaining notes are on the crystal's structure and ground state.", "The gap in r²SCAN is typically 20 to 30% too narrow, by our tests."], "caution": "Some of these results are doubtful; see the notes after them.", "values": {"conductivity_W_per_m_K": null}, "structure": {"cell": {"a": 8.07, "b": 9.107, "c": 5.145}, "sites": [["Sr", "2a", 0, 0, 0], ["Ca", "2b", 0, 0.5, 0.4374], ["Ga", "8e", 0.2124, 0.333, 0.9683], ["O", "4c", 0.1871, 0, 0.5943], ["O", "4d", 0, 0.3252, 0.0955], ["O", "8e", 0.2104, 0.3398, 0.6103]], "relaxed_in": "r²SCAN", "starting_structure": "a calculated one, made by putting other elements into a structure from the Materials Project or the Crystallography Open Database and relaxing it with the learned potential PET-OMat"}, "ground_state": {"method": "r²SCAN", "program": "dft", "energy_above_hull_meV_per_atom": 12, "magnetic_order": "none"}, "notes_on_the_results": {"notes": ["The conductivity isn't settled, since at 600 K the calculated widths of its phonons are on average 12.1% of their frequencies, and we trust this perturbation theory only up to 8%. Without four-phonon scattering, whose calculated rates are unsure once they are so high, the mean width would be 7.3%. The fitted force constants give no imaginary phonon.", "The solution itself came to 1.21 W/(m K), as a mean over directions. That and the figures below may be far off, and count as no values. In our tests, crystals that were too anharmonic mostly came out at 0.4 to 0.9 times their measured conductivities, but CuI at 4 times. The force constants were fitted to the forces in 100 randomly displaced supercells, with Born charges found by perturbation theory with r²SCAN.", "By direction, the solution came to 1.23 W/(m K) along a, 1.23 along b and 1.18 along c.", "The heat capacity is 2.84 MJ/(m³ K). In displacements as large as classical thermal motion's, the cubic forces are 24% of the harmonic ones. The strongest bonds set that figure, which says little of a loosely held atom. Over all the modes, most of which carry little heat, the phonons' widths are on average 12.1% of their frequencies, and would be 7.3% without four-phonon scattering. Four-phonon collisions make 32% of the scattering of those that carry the heat.", "Half of the heat is carried by phonons below 61 cm⁻¹, and nine tenths below 337, in a spectrum that reaches 823 and whose widest gap runs from 456 to 498. Half is carried by free paths of over 1.5 nm, in modes that hold 1.0% of the heat capacity. Half is carried by phonons that are faster than 2.3 km/s, and half by those that live longer than 0.81 ps. These medians follow whichever modes still carry the heat, so more scattering can raise them.", "By frequency, in steps of 100 cm⁻¹ from zero, the shares of the heat are 59, 16, 12, 4, 0 and 4%, with 4% above 600. By branch, counted from the lowest at each wavevector, the first 6 carry 13, 22, 20, 3, 1 and 1%, and the other 36 together 40%.", "These are the 8 modes with the largest shares of the heat on this mesh of 630 wavevectors, each with its number of equivalent wavevectors, its frequency, speed and lifetime, and their joint share: branch 3 at q = (0, 0, 1/9), ×2, 45 cm⁻¹, 6.0 km/s, 6.3 ps, 6.5%; branch 3 at q = (1/7, 0, 1/9), ×4, 48 cm⁻¹, 5.0 km/s, 2.6 ps, 3.0%; branch 2 at q = (1/7, 0, 0), ×2, 17 cm⁻¹, 2.8 km/s, 16 ps, 2.8%; branch 3 at q = (0, 1/5, 1/9), ×4, 57 cm⁻¹, 4.9 km/s, 2.3 ps, 2.6%; branch 2 at q = (1/7, 0, 1/9), ×4, 32 cm⁻¹, 3.2 km/s, 4.7 ps, 2.2%; branch 3 at q = (0, 1/5, 0), ×2, 42 cm⁻¹, 5.2 km/s, 2.4 ps, 1.9%; branch 1 at q = (1/7, 1/5, 1/9), ×8, 33 cm⁻¹, 2.9 km/s, 2.7 ps, 1.9%; branch 3 at q = (1/7, 1/5, 1/9), ×8, 61 cm⁻¹, 4.1 km/s, 1.2 ps, 1.7%. The modes nearest Γ also stand for the longer waves that the mesh misses, so their shares, and those of the lowest frequencies, depend on the mesh. The four-phonon rates are sampled at random, so the lifetime and share of a mode that is scattered mostly that way can be far off.", "It would be 26% higher without four-phonon scattering, the same with one isotope of each element, and the same by relaxation times, which treat every collision as resisting the flow. Tunnelling between modes gives 60% of it, or 0.73 W/(m K), which is left out of the shares of the heat above. Our own correction for the longest sound waves, which phono3py's mesh samples poorly, gives 6% of the conductivity. In grains of 100 nm, whose walls scatter every phonon, it is 1.17 W/(m K), or 97% as much. That includes 0.73 W/(m K) of tunnelling, which was calculated again with the walls' scattering added to the modes' widths. Of the heat in those grains, tunnelling aside, half is carried below 71 cm⁻¹ and nine tenths below 369, and the lowest three branches carry 51%. With tunnelling, the conductivity within such a grain is 1.20 W/(m K) along a, 1.20 along b and 1.12 along c. Tunnelling isn't calculated again for the mean values without four-phonon scattering and with one isotope of each element, but is held at 0.73 W/(m K).", "By the fitted force constants, the lowest optical mode at Γ is 65 cm⁻¹, moving the atoms mostly along b, with 63% of its kinetic energy on Sr and 22% on O (19% on O2); and the lowest mode of the waves that double the cell, at the zone-boundary point q = (0, 0, 1) ≡ (0, 1, 0), is 32 cm⁻¹, with 50% of its kinetic energy on O (37% on O1) and 39% on Ga. Under 40 cm⁻¹ the fit can be off by tens of cm⁻¹, and can hide a weak instability. A mode can be low because its atoms are heavy, so these shares needn't show which atom is held most loosely.", "At 600 K its phonons are strongly damped. Heat then also shifts their frequencies, which is left out, and can change the value by a third or more.", "A separate calculation of its harmonic spectrum, by frozen waves, found no imaginary mode at its own wavevectors."]}, "run_times": {"this_property": ["Drawing of randomly displaced supercells: 2 s on 4 vCPUs (Intel Xeon).", "r²SCAN single point, 48 runs: from 11 s (42 atoms, 4 k-points) to 21 s (42 atoms, 2×2×2 k-mesh) on 4 vCPUs (AMD EPYC), summing to 14 min.", "r²SCAN single point, 56 runs: from 8 s (42 atoms, 12 k-points) to 18 s (70 atoms, 12 k-points) on 16 vCPUs (AMD EPYC), summing to 10 min.", "r²SCAN DFPT permittivity and Born charges with their ground state (14 atoms, 45 k-points, further k-points of its own for the field's response): 14 s on 16 vCPUs (AMD EPYC).", "phono3py and FourPhonon, phonon Boltzmann transport with three-phonon scattering and randomly sampled four-phonon processes, after a fit of force constants to given forces (14 atoms, 630 three-phonon q-points): 5.8 min on 16 vCPUs (AMD EPYC).", "Together these used 5.2 vCPU-hours."]}}